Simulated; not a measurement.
{"material": "Si₀.₃₁₂₅Ge₀.₅₉₃₇₅Sn₀.₀₉₃₇₅/Ge on Ge(001)", "family": "junctions of silicon, germanium and tin", "design": {"substrate": "Ge", "face": "001", "first": "Si0.3125Ge0.59375Sn0.09375", "second": "Ge"}, "junction": "Si₀.₃₁₂₅Ge₀.₅₉₃₇₅Sn₀.₀₉₃₇₅/Ge on Ge(001)", "substrate": "Ge", "face": "001", "method": "VASP. Each layer is strained to the substrate's lattice and relaxed in r²SCAN+rVV10. Its band edges are HSE06's, plus the shift that spin–orbit coupling gives the valence edge in r²SCAN. A superlattice of the two, relaxed in r²SCAN, lines them up. An alloy's conduction edge is the centre of its lowest unfolded valley. Its valence edge comes from the centre of its cell's three top levels, split again by the standard three-band formula, with its parents' calculated splitting under this strain and the cell's own strength of spin–orbit coupling.", "check_against_measurements": {"summary": "Against 19 measured junctions on (001), the barrier for holes missed by 0.10 eV on average, which passed narrowly. Most were measured by only one laboratory each, 17 have pure silicon as one side, and only three differ in tin, by up to 10%. The four barriers for electrons all join silicon to alloys with at most 35% germanium, so those in germanium-rich or tin alloys are unchecked, as are junctions of germanium with its tin alloys, the (110) face and the gaps.", "properties": {"barrier for holes": {"bar": "met", "least_change_taken_as_resolved": "0.2 eV"}, "barrier for electrons": {"bar": "missed, with only four measured junctions against the six needed, though those were 0.05 eV off on average", "least_change_taken_as_resolved": "0.2 eV"}}}, "limits": "The atoms are at rest and the interfaces abrupt. Each layer is taken as coherent and uniform, whether or not it could be grown so. This method's gaps are mostly too small, by up to about 0.3 eV in cubic III–V compounds, 0.5 in cubic II–VI ones and 0.9 in ZnO, so it can close a narrow gap that is really open. Against the centre of the top levels in cells of 256 atoms, in r²SCAN without spin–orbit coupling, an alloy's valence edge was mostly within 0.04 eV, but up to 0.12 too low in alloys of very unlike anions, whose highest, partly localised level lay up to 0.18 above it. The small cell also mixes the valleys, so the conduction edge can lie 0.3 eV above the cell's lowest level, and is then uncertain by about 0.1.", "definition": "A barrier is the step in energy that a carrier meets in passing from the first layer into the second, as the mean of the superlattice's two interfaces. For electrons it is the second layer's conduction edge less the first's, and for holes the first layer's valence edge less the second's.", "barriers_eV": {"HSE06": {"electrons": -0.012, "holes": -0.103}, "HSE06 with spin–orbit coupling": {"electrons": -0.012, "holes": -0.109}}, "alignment_as_calculated": "of type I, with both carriers in the second layer, though its smaller barrier is near enough to zero for the method's error to change the type", "first_layer": {"material": "Si0.3125Ge0.59375Sn0.09375", "cell": "one special quasirandom structure of 32 atoms", "unstrained_a_by_Vegards_law_A": 5.665, "mean_strain_in_plane_percent": -0.26, "strain_along_growth_axis_percent": 0.08, "mean_tensile_stress_in_plane_GPa": -0.2, "mean_bond_lengths_A": {"Ge–Ge": 2.451, "Ge–Sn": 2.577, "Si–Ge": 2.41, "Si–Si": 2.379, "Si–Sn": 2.553}, "band_gap_eV": {"HSE06": 0.928, "HSE06 with spin–orbit coupling": 0.838}, "HSE06_valleys_above_conduction_edge_eV": {"Δ": [0.02, 0.02, 0.0], "X": [0.09, 0.1, 0.09], "L": [0.09, 0.09, 0.11, 0.1], "Γ": [0.61]}, "splitting_of_top_two_valence_bands_from_its_parents_under_this_strain_eV": 0.025, "small_cells_own_highest_level_above_the_valence_edge_eV": 0.057, "structure_before_relaxing": {"cell_A": [[7.99, 0.0, 0.0], [0.0, 7.99, 0.0], [0.0, 0.0, 11.358]], "symbols": ["Si", "Ge", "Ge", "Ge", "Ge", "Si", "Ge", "Ge", "Sn", "Ge", "Si", "Ge", "Sn", "Ge", "Si", "Si", "Ge", "Si", "Ge", "Ge", "Ge", "Ge", "Ge", "Si", "Sn", "Ge", "Si", "Ge", "Ge", "Si", "Ge", "Si"], "positions_A": [[0.0, 0.0, 0.71], [1.998, 0.0, 2.13], [1.998, 1.998, 3.549], [0.0, 1.998, 4.969], [0.0, 0.0, 6.389], [1.998, 0.0, 7.809], [1.998, 1.998, 9.229], [0.0, 1.998, 10.648], [0.0, 3.995, 0.71], [1.998, 3.995, 2.13], [1.998, 5.993, 3.549], [0.0, 5.993, 4.969], [0.0, 3.995, 6.389], [1.998, 3.995, 7.809], [1.998, 5.993, 9.229], [0.0, 5.993, 10.648], [3.995, 0.0, 0.71], [5.993, 0.0, 2.13], [5.993, 1.998, 3.549], [3.995, 1.998, 4.969], [3.995, 0.0, 6.389], [5.993, 0.0, 7.809], [5.993, 1.998, 9.229], [3.995, 1.998, 10.648], [3.995, 3.995, 0.71], [5.993, 3.995, 2.13], [5.993, 5.993, 3.549], [3.995, 5.993, 4.969], [3.995, 3.995, 6.389], [5.993, 3.995, 7.809], [5.993, 5.993, 9.229], [3.995, 5.993, 10.648]]}, "structure_after_relaxing": {"cell_A": [[7.99, 0.0, 0.0], [0.0, 7.99, 0.0], [0.0, 0.0, 11.339]], "symbols": ["Si", "Ge", "Ge", "Ge", "Ge", "Si", "Ge", "Ge", "Sn", "Ge", "Si", "Ge", "Sn", "Ge", "Si", "Si", "Ge", "Si", "Ge", "Ge", "Ge", "Ge", "Ge", "Si", "Sn", "Ge", "Si", "Ge", "Ge", "Si", "Ge", "Si"], "positions_A": [[-0.026, -0.039, 0.695], [1.992, -0.035, 2.077], [2.012, 1.945, 3.557], [0.002, 1.893, 4.922], [0.032, -0.015, 6.399], [2.002, -0.034, 7.783], [2.031, 1.918, 9.201], [-0.008, 1.882, 10.589], [0.009, 4.033, 0.694], [2.004, 4.024, 2.297], [2.014, 6.04, 3.559], [-0.001, 6.103, 4.863], [-0.022, 4.012, 6.394], [2.081, 4.032, 7.91], [2.007, 6.075, 9.22], [0.02, 6.114, 10.55], [4.025, -0.014, 0.682], [6.001, -0.04, 2.075], [5.982, 1.912, 3.535], [3.997, 1.972, 4.998], [3.964, -0.016, 6.403], [5.99, -0.009, 7.757], [5.953, 1.973, 9.195], [3.997, 1.885, 10.583], [3.986, 4.007, 0.668], [5.986, 4.026, 2.287], [5.98, 6.069, 3.537], [4.001, 6.025, 4.941], [4.02, 4.017, 6.404], [5.907, 4.005, 7.887], [5.977, 6.019, 9.216], [3.97, 6.106, 10.549]]}}, "second_layer": {"material": "Ge", "cell": "four atoms", "unstrained_a_by_Vegards_law_A": 5.65, "mean_strain_in_plane_percent": 0.0, "strain_along_growth_axis_percent": 0.0, "mean_tensile_stress_in_plane_GPa": -0.0, "mean_bond_lengths_A": {"Ge–Ge": 2.447}, "band_gap_eV": {"HSE06": 0.812, "HSE06 with spin–orbit coupling": 0.716}, "HSE06_valleys_above_conduction_edge_eV": {"L": [-0.0, -0.0, 0.0, 0.0], "Γ": [0.09], "Δ": [0.24, 0.24, 0.24], "X": [0.44, 0.44, 0.44]}, "r2SCAN_splitting_of_top_two_valence_bands_eV": 0.0, "structure_before_relaxing": {"cell_A": [[3.995, 0.0, 0.0], [0.0, 3.995, 0.0], [0.0, 0.0, 5.65]], "symbols": ["Ge", "Ge", "Ge", "Ge"], "positions_A": [[0.0, 0.0, 0.706], [1.998, 0.0, 2.119], [1.998, 1.998, 3.531], [0.0, 1.998, 4.944]]}, "structure_after_relaxing": {"cell_A": [[3.995, 0.0, 0.0], [0.0, 3.995, 0.0], [0.0, 0.0, 5.65]], "symbols": ["Ge", "Ge", "Ge", "Ge"], "positions_A": [[0.0, 0.0, 0.706], [1.998, 0.0, 2.119], [1.998, 1.998, 3.531], [0.0, 1.998, 4.944]]}}, "superlattice_before_relaxing": {"cell_A": [[7.99, 0.0, 0.0], [0.0, 7.99, 0.0], [0.0, 0.0, 33.959]], "symbols": ["Si", "Ge", "Ge", "Ge", "Ge", "Si", "Ge", "Ge", "Sn", "Ge", "Si", "Ge", "Sn", "Ge", "Si", "Si", "Ge", "Si", "Ge", "Ge", "Ge", "Ge", "Ge", "Si", "Sn", "Ge", "Si", "Ge", "Ge", "Si", "Ge", "Si", "Si", "Ge", "Ge", "Ge", "Sn", "Ge", "Si", "Ge", "Ge", "Si", "Ge", "Ge", "Sn", "Ge", "Si", "Ge", "Ge", "Ge", "Ge", "Ge", "Ge", "Ge", "Ge", "Ge", "Ge", "Ge", "Ge", "Ge", "Ge", "Ge", "Ge", "Ge", "Ge", "Ge", "Ge", "Ge", "Ge", "Ge", "Ge", "Ge", "Ge", "Ge", "Ge", "Ge", "Ge", "Ge", "Ge", "Ge", "Ge", "Ge", "Ge", "Ge", "Ge", "Ge", "Ge", "Ge", "Ge", "Ge", "Ge", "Ge", "Ge", "Ge", "Ge", "Ge"], "positions_A": [[7.965, 7.952, 0.695], [1.992, 7.955, 2.077], [2.012, 1.945, 3.557], [0.002, 1.893, 4.922], [0.032, 7.976, 6.399], [2.002, 7.956, 7.783], [2.031, 1.918, 9.201], [7.983, 1.882, 10.589], [0.009, 4.033, 0.694], [2.004, 4.024, 2.297], [2.014, 6.04, 3.559], [7.989, 6.103, 4.863], [7.968, 4.012, 6.394], [2.081, 4.032, 7.91], [2.007, 6.075, 9.22], [0.02, 6.114, 10.55], [4.025, 7.976, 0.682], [6.001, 7.95, 2.075], [5.982, 1.912, 3.535], [3.997, 1.972, 4.998], [3.964, 7.974, 6.403], [5.99, 7.982, 7.757], [5.953, 1.973, 9.195], [3.997, 1.885, 10.583], [3.986, 4.007, 0.668], [5.986, 4.026, 2.287], [5.98, 6.069, 3.537], [4.001, 6.025, 4.941], [4.02, 4.017, 6.404], [5.907, 4.005, 7.887], [5.977, 6.019, 9.216], [3.97, 6.106, 10.549], [7.965, 7.952, 12.034], [1.992, 7.955, 13.416], [2.012, 1.945, 14.896], [0.002, 1.893, 16.261], [0.009, 4.033, 12.034], [2.004, 4.024, 13.636], [2.014, 6.04, 14.898], [7.989, 6.103, 16.203], [4.025, 7.976, 12.021], [6.001, 7.95, 13.414], [5.982, 1.912, 14.874], [3.997, 1.972, 16.337], [3.986, 4.007, 12.007], [5.986, 4.026, 13.627], [5.98, 6.069, 14.876], [4.001, 6.025, 16.28], [7.99, 7.99, 17.715], [1.998, 7.99, 19.128], [1.998, 1.998, 20.54], [7.99, 1.998, 21.953], [7.99, 7.99, 23.365], [1.998, 7.99, 24.778], [1.998, 1.998, 26.19], [7.99, 1.998, 27.603], [7.99, 7.99, 29.015], [1.998, 7.99, 30.428], [1.998, 1.998, 31.84], [7.99, 1.998, 33.253], [7.99, 3.995, 17.715], [1.998, 3.995, 19.128], [1.998, 5.993, 20.54], [7.99, 5.993, 21.953], [7.99, 3.995, 23.365], [1.998, 3.995, 24.778], [1.998, 5.993, 26.19], [7.99, 5.993, 27.603], [7.99, 3.995, 29.015], [1.998, 3.995, 30.428], [1.998, 5.993, 31.84], [7.99, 5.993, 33.253], [3.995, 7.99, 17.715], [5.993, 7.99, 19.128], [5.993, 1.998, 20.54], [3.995, 1.998, 21.953], [3.995, 7.99, 23.365], [5.993, 7.99, 24.778], [5.993, 1.998, 26.19], [3.995, 1.998, 27.603], [3.995, 7.99, 29.015], [5.993, 7.99, 30.428], [5.993, 1.998, 31.84], [3.995, 1.998, 33.253], [3.995, 3.995, 17.715], [5.993, 3.995, 19.128], [5.993, 5.993, 20.54], [3.995, 5.993, 21.953], [3.995, 3.995, 23.365], [5.993, 3.995, 24.778], [5.993, 5.993, 26.19], [3.995, 5.993, 27.603], [3.995, 3.995, 29.015], [5.993, 3.995, 30.428], [5.993, 5.993, 31.84], [3.995, 5.993, 33.253]]}, "superlattice_after_relaxing": {"cell_A": [[7.99, 0.0, 0.0], [0.0, 7.99, 0.0], [0.0, 0.0, 33.959]], "symbols": ["Si", "Ge", "Ge", "Ge", "Ge", "Si", "Ge", "Ge", "Sn", "Ge", "Si", "Ge", "Sn", "Ge", "Si", "Si", "Ge", "Si", "Ge", "Ge", "Ge", "Ge", "Ge", "Si", "Sn", "Ge", "Si", "Ge", "Ge", "Si", "Ge", "Si", "Si", "Ge", "Ge", "Ge", "Sn", "Ge", "Si", "Ge", "Ge", "Si", "Ge", "Ge", "Sn", "Ge", "Si", "Ge", "Ge", "Ge", "Ge", "Ge", "Ge", "Ge", "Ge", "Ge", "Ge", "Ge", "Ge", "Ge", "Ge", "Ge", "Ge", "Ge", "Ge", "Ge", "Ge", "Ge", "Ge", "Ge", "Ge", "Ge", "Ge", "Ge", "Ge", "Ge", "Ge", "Ge", "Ge", "Ge", "Ge", "Ge", "Ge", "Ge", "Ge", "Ge", "Ge", "Ge", "Ge", "Ge", "Ge", "Ge", "Ge", "Ge", "Ge", "Ge"], "positions_A": [[7.965, 7.977, 0.761], [1.998, 7.957, 2.121], [2.017, 1.946, 3.601], [0.007, 1.889, 4.966], [0.035, 7.973, 6.44], [2.004, 7.953, 7.817], [2.034, 1.913, 9.23], [7.983, 1.882, 10.608], [-0.005, 4.002, 0.744], [1.998, 4.023, 2.336], [2.011, 6.039, 3.597], [7.99, 6.104, 4.905], [7.968, 4.012, 6.433], [2.084, 4.032, 7.945], [2.011, 6.076, 9.25], [0.021, 6.112, 10.566], [4.027, 7.976, 0.719], [5.997, 7.959, 2.121], [5.979, 1.907, 3.595], [3.994, 1.972, 5.046], [3.962, 7.97, 6.438], [5.988, 7.979, 7.79], [5.948, 1.97, 9.225], [3.995, 1.876, 10.617], [4.003, 4.002, 0.742], [5.995, 4.018, 2.355], [5.984, 6.073, 3.578], [4.0, 6.024, 4.973], [4.02, 4.019, 6.44], [5.902, 4.004, 7.922], [5.973, 6.018, 9.248], [3.967, 6.112, 10.582], [7.962, 7.948, 12.039], [1.963, 7.954, 13.44], [1.988, 1.945, 14.914], [-0.012, 1.968, 16.311], [0.016, 4.035, 12.046], [2.004, 4.024, 13.656], [1.995, 6.039, 14.918], [7.983, 6.03, 16.262], [4.023, 7.973, 12.069], [6.025, 7.946, 13.438], [6.003, 1.926, 14.868], [4.007, 1.958, 16.292], [3.978, 4.005, 12.022], [5.986, 4.031, 13.62], [5.995, 6.056, 14.887], [4.002, 6.041, 16.256], [7.986, 7.981, 17.73], [1.997, 7.987, 19.125], [1.998, 2.012, 20.506], [7.992, 2.006, 21.923], [7.992, 7.994, 23.337], [2.0, 7.992, 24.753], [2.001, 2.008, 26.157], [7.993, 2.011, 27.562], [7.992, 7.993, 28.944], [1.995, 7.993, 30.346], [1.987, 1.948, 31.816], [7.984, 1.869, 33.243], [7.981, 4.01, 17.665], [2.001, 4.003, 19.07], [1.999, 5.983, 20.516], [7.992, 5.988, 21.929], [7.991, 3.996, 23.34], [1.999, 3.996, 24.743], [2.001, 5.985, 26.159], [7.993, 5.98, 27.566], [7.995, 3.992, 29.0], [1.986, 3.99, 30.444], [1.987, 6.039, 31.8], [7.983, 6.116, 33.219], [3.999, 7.985, 17.731], [5.993, 7.986, 19.134], [5.992, 2.01, 20.513], [3.994, 2.005, 21.922], [3.994, 7.994, 23.335], [5.991, 7.992, 24.753], [5.991, 2.009, 26.159], [3.994, 2.014, 27.572], [3.995, 7.994, 28.952], [5.997, 7.994, 30.341], [6.005, 1.954, 31.802], [4.003, 1.907, 33.197], [4.004, 4.007, 17.647], [5.989, 4.004, 19.087], [5.991, 5.985, 20.526], [3.993, 5.989, 21.93], [3.995, 3.995, 23.338], [5.992, 3.996, 24.743], [5.991, 5.984, 26.161], [3.994, 5.978, 27.577], [3.992, 3.993, 29.023], [6.006, 3.99, 30.428], [6.004, 6.034, 31.784], [4.004, 6.077, 33.174]]}, "run_times": ["r²SCAN+rVV10 relaxation of a strained layer in VASP, 2 runs (4 to 32 atoms): 76 to 1,660 s each on 16 vCPUs (AMD EPYC, Intel Xeon).", "r²SCAN and HSE06 levels of a strained layer in VASP, 2 runs (4 to 32 atoms): 237 to 1,865 s each on 16 vCPUs (Intel Xeon).", "r²SCAN levels of a strained layer, without and with spin–orbit coupling, in VASP, 2 runs (4 to 32 atoms): 44 to 837 s each on 16 vCPUs (AMD EPYC).", "r²SCAN relaxation of the superlattice in VASP (96 atoms): 2,311 s on 60 vCPUs (AMD EPYC)."]}